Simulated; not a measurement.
{"formula": "Sr2GdO4", "space_group": "Pbam", "property": "surface energy and work function", "of": {"face": "(0 1 0)", "terminations": ["Sr, with O at 0.21 Å beneath it as cut", "O, with Gd at 0.48 Å beneath it as cut"]}, "method": {"name": "r²SCAN on a slab", "program": "dft", "known_error": "In our r²SCAN tests on four faces of Fe and Ni, work functions were 0.25 to 1.0 eV too low, and Fe's mean surface energy matched measurement; other magnets' are untested."}, "notes": ["The slab was started in the crystal's magnetic order, and no other was tried at the face.", "The surface stress is rough: in our test on one face of a metal, it went from 0.8 to 1.9 N/m with the mesh and the thickness.", "The moments are sizes, for each element's outermost atoms, however deep those lie. Each is within a sphere whose radius is about 0.4 of its atom's shortest bond, so a change in that bond at the face changes the value by that alone.", "The cut breaks 13.4 Sr–O (2.48 to 2.94 Å) and 4.5 Gd–O (2.19 Å) bonds per nm², for the two new faces together.", "The slab's two sides differ, so its energy and stress are their means, and any pair of numbers is in the order of the terminations.", "The slab is bare and stoichiometric. A learned potential (PET-OMat, with Tb for Gd) chose its cut and starting positions, from which r²SCAN relaxed it, with its middle held. A reconstruction may have been missed, and no other thickness was tried.", "The remaining notes are on the crystal's structure and ground state.", "Without a U, r²SCAN can turn an insulating oxide or halide with moments into a metal.", "r²SCAN can give a metal moments that are too large, or that the real one lacks, and can choose the wrong order."], "values": {"mean_surface_energy_J_per_m2": 0.95, "work_function_eV": [3.63, 5.0], "mean_tensile_surface_stress_averaged_over_directions_N_per_m": 0.0, "outer_atoms_move_out_from_slab_middle_A": [{"Sr": -0.23}, {"O": -0.01}], "moment_within_spheres_of_topmost_atoms_μB": [{"O": 0.47, "Gd": 6.76}, {"O": 0.63, "Gd": 6.71}], "their_moment_within_spheres_in_the_crystal_μB": [{"O": 0.31, "Gd": 6.69}, {"O": 0.14, "Gd": 6.69}]}, "structure": {"cell": {"a": 6.186, "b": 10.09, "c": 3.607}, "sites": [["Sr", "4g", 0.0685, 0.3221, 0], ["Gd", "2b", 0, 0, 0.5], ["O", "4g", 0.2278, 0.0477, 0], ["O", "4h", 0.1432, 0.8018, 0.5]], "relaxed_in": "r²SCAN", "starting_structure": "a guess, made by putting other elements into another crystal's structure, and relaxing or resizing it with learned potentials", "slab": {"atoms": 28, "thickness_A": 20.2, "surface_cell": {"a": 3.61, "b": 6.19, "gamma": 90.0}}}, "ground_state": {"method": "r²SCAN", "program": "dft", "energy_above_hull_meV_per_atom": 80, "magnetic_order": "ferromagnetic"}, "notes_on_the_results": {"notes": ["Another cut of this face gives 1.02 J/m²."]}, "run_times": {"this_property": ["The learned potential PET-OMat, first guess at the structure, which DFT may not use (14 atoms): 9 s on 4 vCPUs (AMD EPYC).", "The learned potential PET-OMat, screening and relaxations of candidate slabs, 3 runs (at most 96 atoms): from 49 s (1 face) to 4.3 min (14 faces) on 16 vCPUs, summing to 6.3 min.", "r²SCAN relaxation in a fixed cell, 5 runs (spin-polarised, cell with vacuum): from 1.8 min (28 atoms, 60 k-points, 5 steps) to 8.6 min (56 atoms, 24 k-points, 8 steps) on 16 vCPUs (Intel Xeon), summing to 23 min.", "r²SCAN single point, 8 runs (spin-polarised): from 49 s (14 atoms, 990 k-points) to 7.2 min (56 atoms, 48 k-points, cell with vacuum) on 16 vCPUs (Intel Xeon), summing to 27 min.", "Together these used 15 vCPU-hours.", "These runs were for 5 cuts of its faces together."]}}